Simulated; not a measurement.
{"formula": "WMoO6", "space_group": "Amm2", "property": "point defect", "of": {"defect": "N on O's site", "site": ["O", "4e", 0.5, 0.2443, 0.3425]}, "method": {"name": "HSE06 supercell at one k-point, with the atoms held where r²SCAN left them after a search in PBEsol, and corrected for its size", "program": "VASP 6.6.1, with our DFT code for the band gap and the permittivities, and pydefect 0.10.1 for the correction", "known_error": "Only two deep acceptors' levels were checked, which were 0.06 and 0.13 eV deeper than measured."}, "notes": ["In such a compound of Mo and W, HSE06's gap may be too wide as well as too narrow, and the levels' depths err with it.", "The remaining notes are on the crystal's structure and ground state.", "The gap in r²SCAN is typically 20 to 30% too narrow, by our tests."], "caution": "Some of these results are doubtful; see the notes after them.", "structure": {"cell": {"a": 7.364, "b": 5.512, "c": 5.559}, "sites": [["W", "2a", 0, 0, 0], ["Mo", "2b", 0.5, 0, 0.1482], ["O", "4c", 0.2509, 0, 0.0693], ["O", "4d", 0, 0.2455, 0.7965], ["O", "4e", 0.5, 0.2443, 0.3425]], "relaxed_in": "r²SCAN", "starting_structure": "a calculated one from the Materials Project"}, "values": {"host_band_gap_eV": 2.73, "stable_charges": [3, -1], "further_charges_may_be_stable": true, "transition_levels": [{"charges": "+3/-1", "above_valence_band_eV": 1.58, "below_conduction_band_eV": 1.15}]}, "ground_state": {"method": "r²SCAN", "program": "our DFT code", "energy_above_hull_meV_per_atom": 7, "magnetic_order": "none"}, "notes_on_the_results": {"notes": ["Charges from +3 to −1 were calculated, in a supercell of 64 atoms whose images lie 10.7 Å apart. There, at one mean-value k-point, away from Γ, VASP relaxed 17 defect structures with PBEsol, and then, with r²SCAN, the best at each charge that the defect held. A relaxation stops, often at its first step in the second functional, once it is predicted to gain under 4 meV more in the first or 8 meV in the second, and that gain is counted. One that runs out of steps may have up to 50 meV left. The size correction (after Kumagai and Oba) uses a static permittivity of 9 to 176 by axis. Of three sites it is on the one that is lowest at a charge of −1, by 0.12 and 0.27 eV in PBEsol. Its other charges were started only there, and on another site its levels may differ.", "VASP then ran HSE06 on five of the defect's structures and on the perfect cell, with the atoms held. Those are the states that were stable in r²SCAN or might become so, and the hybrid hasn't tested any other charge. The valence-band top is the perfect cell's highest level, moved by r²SCAN's step from its k-point to the true top, and the gap of 2.7 eV is HSE06's by our DFT code. These values leave out spin–orbit coupling, which narrows the ground state's gap by 0.07 eV.", "As the Fermi level rises through the gap, the defect's charge goes from +3 to −1. (+3/−1) lies 1.58 eV above the valence-band top and 1.15 eV below the conduction-band bottom. It takes more than one electron at once (negative U), and there the charge +2 lies 0.15 eV higher, +1 lies 0.62 eV higher and 0 lies 0.53 eV higher.", "Counting from the valence-band top, the study from r²SCAN's energies, in the same gap, has (+3/−1) at 1.57 eV.", "At a charge of −1, it has 1 Mo at 1.69 Å, where O had 1 Mo at 1.73 Å. At a charge of +3, it has 1 O at 1.23 Å, where O had 1 Mo at 1.73 Å (of which 1 Mo is now 2.37 Å away), and one O atom has moved 1.4 Å towards the defect's site.", "At a charge of +3, HSE06 leaves a force of 1.6 eV/Å, net of any in the perfect cell, on an atom, so that state might gain up to some tenths of an eV by relaxing.", "No charge more positive than +3 was calculated, though it may reach one, so a level may be missing. Only the nearest neighbours are listed, so longer bonds may be left out.", "Another form of this crystal is 4 meV per atom lower, so this one may be unstable to a distortion that this supercell can't hold."]}, "run_times": {"this_property": ["Our DFT code, r²SCAN single point (8 atoms, 72 k-points): 5 s on 4 vCPUs (AMD EPYC).", "Our DFT code, HSE06 single point with band energies (8 atoms, 72 k-points, bands at 2 k-points): 24 s on 16 vCPUs (AMD EPYC).", "Our DFT code, r²SCAN single point with band energies (8 atoms, 200 k-points, bands at 4 k-points): 11 s on 4 vCPUs (AMD EPYC).", "Our DFT code, r²SCAN DFPT Γ-point phonons, permittivity and Born charges with their ground state (8 atoms, 128 k-points, further k-points of its own for the field's response): 18 s on 16 vCPUs (AMD EPYC).", "Our DFT code, r²SCAN DFPT Γ-point phonons with their ground state (8 atoms, 512 k-points): 22 s on 16 vCPUs (AMD EPYC).", "pydefect, finite-size charge corrections, 22 runs: 2 to 4 s each on 4 vCPUs (AMD EPYC), summing to 70 s.", "Its runs, timed or not, include those on the perfect crystal, and the semilocal search for the defect's structures."]}}